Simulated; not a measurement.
{"formula": "La2CoPt3As4", "space_group": "P-4m2", "property": "electric field gradients and quadrupole couplings", "method": {"name": "r²SCAN", "program": "dft", "known_error": "In our tests on 74 crystals, none a known magnet or with a U, 83 quadrupole couplings lay typically 10% from the measured ones, but small ones can be far off, and in four salts with nearly degenerate d orbitals Fe's Mössbauer splittings were mostly 1.6 to 3 times too large."}, "notes": ["The gradients are for atoms at rest. Vzz is the tensor's principal value of largest size. A coupling is the size of eQVzz/h, for the isotope's tabulated quadrupole moment Q (Stone, IAEA, INDC(NDS)-0833, 2021). A site's number counts its element's sites in the structure's order.", "Spin–orbit coupling is left out, which can move the gradients at and beside Pt. In our tests it moved some heavy elements' by next to nothing, and Bi's in Bi₂Se₃ by over half.", "The gradients are those of the magnetic state, whose order, uneven filling of the orbitals or slight distortion can give a site a gradient or an asymmetry that the structure's symmetry forbids. Where it makes a site's atoms differ, the largest is given. An NQR line leaves out the hyperfine field of that order, which would split it.", "The remaining notes are on the crystal's structure and ground state.", "r²SCAN puts the magnetic metals Cr, Fe and Co too low in energy beside many of their compounds, so one that has been made can seem unstable, most of all where that element is among its competing phases.", "r²SCAN can give a metal moments that are too large, or that the real one lacks, and can choose the wrong order."], "caution": "Some of these results are doubtful; see the notes after them.", "values": {"sites": {"La": {"Vzz_1e21_V_per_m2": -0.49, "asymmetry": 0.46, "isotope": "139La", "quadrupole_coupling_size_MHz": 2.44, "highest_NQR_line_MHz": 0.512}, "Co": {"Vzz_1e21_V_per_m2": -5.09, "asymmetry": 0.0, "isotope": "59Co", "quadrupole_coupling_size_MHz": 51.7, "highest_NQR_line_MHz": 11.1}, "Pt1": {"Vzz_1e21_V_per_m2": null}, "Pt2": {"Vzz_1e21_V_per_m2": null}, "As1": {"Vzz_1e21_V_per_m2": -6.47, "asymmetry": 0.0, "Vzz_axis": "along c", "isotope": "75As", "quadrupole_coupling_size_MHz": 48.7, "highest_NQR_line_MHz": 24.3}, "As2": {"Vzz_1e21_V_per_m2": -7.56, "asymmetry": 0.0, "Vzz_axis": "along c", "isotope": "75As", "quadrupole_coupling_size_MHz": 56.9, "highest_NQR_line_MHz": 28.4}, "As3": {"Vzz_1e21_V_per_m2": -3.71, "asymmetry": 0.24, "Vzz_axis": "at right angles to c", "isotope": "75As", "quadrupole_coupling_size_MHz": 27.9, "highest_NQR_line_MHz": 14.1}}}, "structure": {"cell": {"a": 4.417, "c": 9.904}, "sites": [["La", "2g", 0, 0.5, 0.2462], ["Co", "1a", 0, 0, 0], ["Pt", "1b", 0.5, 0.5, 0], ["Pt", "2g", 0, 0.5, 0.6193], ["As", "1c", 0.5, 0.5, 0.5], ["As", "1d", 0, 0, 0.5], ["As", "2g", 0, 0.5, 0.8721]], "relaxed_in": "r²SCAN", "starting_structure": "a calculated one from the Alexandria database"}, "ground_state": {"method": "r²SCAN", "program": "dft", "energy_above_hull_meV_per_atom": 95, "magnetic_order": "ferromagnetic", "kind_of_order_is_decided_in_this_method": false}, "notes_on_the_results": {"notes": ["In 10²¹ V/m², Vzz comes out as −4.72 (asymmetry 0.00) at Pt1 and −4.01 (asymmetry 0.49) at Pt2. That isn't given as a value, since it's what is left of large parts that cancel, on which our codes have disagreed.", "By Löwdin's projections, As1's p orbital along the axis of Vzz holds 1.26 electrons, and the two across it 1.14 each on average; As2's p orbital along the axis of Vzz holds 1.26 electrons, and the two across it 1.13 each on average; As3's p orbital along the axis of Vzz holds 1.30 electrons, and the two across it 1.24 each on average. These counts move charge from anions to cations, so they compare only between sites with like neighbours, and to about 0.03 electron. In our tests an imbalance of under 0.2 electron followed the gradient poorly.", "At La and Co, a coarser mesh of k-points may change the gradient by up to a quarter, or by 0.04 × 10²¹ V/m² where it is small.", "The remaining notes are on the crystal's structure and ground state.", "The magnetic order is undecided, since the lowest states are too close to rank with confidence."]}, "run_times": {"this_property": ["r²SCAN single point with electric field gradients, 2 runs (10 atoms, spin-polarised): 94 s (968 k-points) and 2.4 min (2,028 k-points) on 16 vCPUs (Intel Xeon).", "r²SCAN single point (10 atoms, 512 k-points, spin-polarised): 45 s on 16 vCPUs (Intel Xeon).", "Together these used 75 vCPU-minutes."]}}